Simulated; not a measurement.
{"formula": "Fe2NiCu", "space_group": "Pmmm", "property": "Bader charges", "method": {"name": "r²SCAN, with Bader's analysis of the density", "program": "our DFT code", "known_error": "In our tests on over 100 crystals, our DFT code's and VASP's mean charges of an element differed by 0.01 e in the median, and by about 0.3 e at most, in perchlorates, where our DFT code's match a calculation with all the electrons."}, "notes": ["A Bader charge is not an oxidation state: in a salt it's usually smaller, and in an alloy it also counts how the atoms share the space.", "Our own script averages the atoms' charges, and gives any maximum of the density on a bond between two like atoms of a non-metal or metalloid to those atoms.", "Electrons between the atoms, as in an electride, count as an atom's unless the density has a maximum there.", "The remaining notes are on the crystal's structure and ground state.", "r²SCAN puts the magnetic metals Cr, Fe and Co too low in energy beside many of their compounds, so one that has been made can seem unstable, most of all where that element is among its competing phases.", "r²SCAN can give a metal moments that are too large, or that the real one lacks, and can choose the wrong order."], "structure": {"cell": {"a": 2.512, "b": 3.655, "c": 4.985}, "sites": [["Fe", "2q", 0, 0, 0.2445], ["Ni", "1f", 0.5, 0.5, 0], ["Cu", "1h", 0.5, 0.5, 0.5]], "relaxed_in": "r²SCAN", "starting_structure": "a calculated one from the Alexandria database"}, "values": {"mean_charges_e": {"Fe": 0.29, "Ni": -0.32, "Cu": -0.25}, "mean_basin_volumes_Å3": {"Fe": 11.0, "Ni": 11.9, "Cu": 11.8}}, "ground_state": {"method": "r²SCAN", "program": "our DFT code", "energy_above_hull_meV_per_atom": 70, "magnetic_order": "ferromagnetic"}, "run_times": {"this_property": ["Our DFT code, r²SCAN single point with Bader charges (4 atoms, 4,446 k-points, spin-polarised): 51 s on 16 vCPUs (AMD EPYC)."]}}